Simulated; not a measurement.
{"formula": "KLiPO3F·H2O", "space_group": "P2_1/c", "property": "effective masses", "method": {"name": "r²SCAN without spin–orbit coupling or phonons, as the bare bands' conductivity masses, averaged over each edge's carriers at 300 K", "program": "The DFT code and BoltzTraP2 26.3.1", "known_error": "We have no test on bands as narrow as its holes', whose masses depend strongly on the functional, and whose real carriers often hop as small polarons, while in our tests the electrons' masses of 12 semiconductors were 8% off HSE06's."}, "notes": ["A carrier's mass is the harmonic mean over directions.", "The distance to the next band is the least at one k-point, among the states within 0.1 eV of the edge.", "A density-of-states mass gives the effective density of states at 300 K, and can lie under the conductivity mass where a band isn't parabolic.", "Values are capped at 50 mₑ. A heavier mass is only rough, and the interpolation's noise can make it far too light.", "Coordinates of k are in the reciprocal axes of the conventional cell.", "The remaining notes are on the crystal's structure and ground state.", "The gap in r²SCAN is typically 20 to 30% too narrow, by our tests."], "structure": {"cell": {"a": 5.392, "b": 7.406, "c": 12.427, "beta": 108.9}, "sites": [["K", "4e", 0.1637, 0.2232, 0.3436], ["Li", "4e", 0.3193, 0.0406, 0.6371], ["H", "4e", 0.3607, 0.5945, 0.6586], ["H", "4e", 0.456, 0.1038, 0.1581], ["P", "4e", 0.2418, 0.727, 0.9492], ["O", "4e", 0.019, 0.6245, 0.8671], ["O", "4e", 0.2694, 0.704, 0.0739], ["O", "4e", 0.4452, 0.005, 0.209], ["O", "4e", 0.5008, 0.7118, 0.9265], ["F", "4e", 0.1633, 0.5647, 0.4241]], "relaxed_in": "r²SCAN", "starting_structure": "a calculated one from the Materials Project"}, "values": {"electron_mass_mₑ": 0.55, "electron_masses_by_direction_mₑ": {"at 8° from the normal to the bc plane": 0.57, "across that direction": 0.54}, "electron_density_of_states_mass_mₑ": 0.55, "effective_density_of_conduction_states_at_300_K_per_cm3": 1e+19, "conduction_bottom_at": "Γ", "distance_to_the_next_conduction_band_eV": 0.92, "hole_mass_mₑ": 34, "hole_masses_by_direction_mₑ": {"along b": 28, "at 22° from the normal to the bc plane": 28, "at 2° from [10−1]": "over 50"}, "hole_density_of_states_mass_mₑ": 21, "effective_density_of_valence_states_at_300_K_per_cm3": 2.5e+21, "valence_top_at": "near k = (0, 0.32, 0)", "distance_to_the_next_valence_band_eV": 0.0}, "ground_state": {"method": "r²SCAN", "program": "dft", "energy_above_hull_meV_per_atom": 36, "magnetic_order": "none"}, "notes_on_the_results": {"notes": ["The valence band comes within 0.02 eV of its top at Γ too.", "Holes, whose edge lies at a point near k = (0, 0.32, 0): 27.5 mₑ along b, 27.7 at 22° from the normal to the bc plane and 60 at 2° from [10−1], with a harmonic mean of 33.6. Their band comes within 0.02 eV of that edge at Γ, where the gap counts as direct. Their density-of-states mass, with all bands and valleys, is 21.3 mₑ. At the edge's own wavevector, the next band lies 0.04 eV lower. Among the states within 0.1 eV of the edge, that vertical distance falls to zero.", "The interpolation failed our checks on a uniform k-mesh of 120 points, so these masses are from one of 288, with any finer points near the band edges."]}, "run_times": {"this_property": ["r²SCAN single point with band energies, 12 runs (40 atoms, 24 k-points): from 10 s (bands at 12 k-points) to 59 s (bands at 320 k-points) on 16 vCPUs (AMD EPYC), summing to 7.0 min.", "r²SCAN single point with band energies, 2 runs (40 atoms, 24 k-points, bands at 1 k-point): 13 to 17 s each on 4 vCPUs (AMD EPYC).", "BoltzTraP2, band interpolation and Boltzmann transport (40 atoms, 6 bands, 338 irreducible k-points): 14 s on 4 vCPUs (AMD EPYC).", "BoltzTraP2, band interpolation and Boltzmann transport (40 atoms, 6 bands, 1,006 irreducible k-points): 42 s on 32 vCPUs (Intel Xeon).", "Together these used 2.3 vCPU-hours."]}}